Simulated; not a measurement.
{"formula": "C8H14O6", "space_group": "P2_1", "property": "refractive index and optical absorption", "method": {"name": "r²SCAN+rVV10 by independent particles, moved to HSE06's gap, without excitons, local fields, phonons or spin–orbit coupling", "program": "dft", "known_error": "In our tests on three crystals of molecules or rare-gas atoms the refractive index was 6 to 9% too high, partly because their relaxed cells are denser than the measured ones."}, "notes": ["The onsets rest on HSE06's gap, which is too narrow in such crystals, and leave out excitons, which lower a real edge and so take back much of that error, or reverse it. In our two tests, that gap lay 0.3 and 0.4 eV above the measured edge of absorption.", "Coordinates of k are in the reciprocal axes of the conventional cell.", "The remaining notes are on the crystal's structure and ground state.", "In a crystal of molecules, the gap in r²SCAN+rVV10 was typically 35 to 45% narrower than by G₀W₀ in our tests."], "structure": {"cell": {"a": 4.77, "b": 6.694, "c": 13.548, "beta": 94.65}, "sites": [["C", "2a", 0.0388, 0, 0.293], ["C", "2a", 0.0618, 0.6841, 0.765], ["C", "2a", 0.0818, 0.0536, 0.4016], ["C", "2a", 0.0932, 0.6378, 0.8744], ["C", "2a", 0.1817, 0.3836, 0.3568], ["C", "2a", 0.1843, 0.2817, 0.8244], ["C", "2a", 0.2846, 0.4565, 0.8921], ["C", "2a", 0.3963, 0.5464, 0.3701], ["H", "2a", 0.0222, 0.9271, 0.6172], ["H", "2a", 0.0968, 0.5766, 0.167], ["H", "2a", 0.114, 0.1008, 0.101], ["H", "2a", 0.046, 0.8493, 0.9684], ["H", "2a", 0.1189, 0.5989, 0.5705], ["H", "2a", 0.1715, 0.9298, 0.4461], ["H", "2a", 0.2429, 0.9548, 0.2681], ["H", "2a", 0.267, 0.7312, 0.7409], ["H", "2a", 0.3421, 0.1627, 0.8284], ["H", "2a", 0.3198, 0.6794, 0.3308], ["H", "2a", 0.443, 0.5821, 0.4481], ["H", "2a", 0.4108, 1.0001, 0.6612], ["H", "2a", 0.4744, 0.3535, 0.0179], ["H", "2a", 0.497, 0.4962, 0.8737], ["O", "2a", 0.0718, 0.7148, 0.1458], ["O", "2a", 0.1392, 0.341, 0.2533], ["O", "2a", 0.1615, 0.3443, 0.7227], ["O", "2a", 0.1983, 0.8072, 0.9283], ["O", "2a", 0.2804, 0.2138, 0.4106], ["O", "2a", 0.2866, 0.4011, 0.9926]], "relaxed_in": "r²SCAN+rVV10", "starting_structure": "a measured one from the Crystallography Open Database"}, "values": {"refractive_index_at_long_wavelengths": 1.58, "electronic_permittivity": 2.5, "refractive_index_at_589_nm": 1.59, "birefringence_at_long_wavelengths": 0.008, "birefringence_at_589_nm": 0.009, "abbe_number": 79, "onset_of_direct_absorption_at_1_per_μm_eV": 7.58, "onset_above_band_gap_eV": 0.12, "onset_of_direct_absorption_at_10_per_μm_eV": 8.22, "direct_absorption_at_589_nm_per_μm": 0, "efficiency_of_an_ideal_solar_cell_0.5_μm_thick_by_direct_absorption_percent": 0.0}, "ground_state": {"method": "r²SCAN+rVV10", "program": "dft", "energy_above_hull_meV_per_atom": 216, "magnetic_order": "none"}, "notes_on_the_results": {"notes": ["Every transition is moved up by 1.30 eV, which makes the least direct gap 7.49 eV, as in HSE06. The band gap in HSE06 is 7.46 eV, and without phonons nothing is absorbed between the two.", "The transition across r²SCAN+rVV10's least direct gap, at the zone-boundary point k = (0.5, 0, −0.5), is weak: its Kane energy 2|p|²/m is 0.46 eV, as a mean over polarisations. The first transition at that point whose mean Kane energy is 1 eV or more lies 0.58 eV higher.", "Some polarisation reaches 1 per μm at 7.50 eV, and at 7.75 eV all of them do, a spread of 0.26 eV. The first polarisation lies at 10° from a and the last nearly perpendicular to the ab plane, 84° apart.", "The remaining notes are on the crystal's structure and ground state.", "Its volume ends 6% smaller than in the measured structure from which it began. The calculation leaves out thermal and zero-point expansion."]}, "run_times": {"this_property": ["HSE06 single point with band energies (56 atoms, 18 k-points, bands at 9 k-points): 48 s on 16 vCPUs (AMD EPYC).", "r²SCAN+rVV10 single point with independent-particle optics (56 atoms, 36 k-points, 206 bands, k·p interpolation between the k-points): 30 s on 16 vCPUs (AMD EPYC).", "r²SCAN+rVV10 single point with independent-particle optics (56 atoms, 36 k-points, 1 k-point for the optics, 89 empty bands): 30 s on 16 vCPUs (AMD EPYC).", "Together these used 29 vCPU-minutes."]}}